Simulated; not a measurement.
{"formula": "MgSn2O5", "space_group": "Cmcm", "property": "point defect", "of": {"defect": "interstitial Mg"}, "method": {"name": "r²SCAN supercell at one k-point, searched from several starting structures in PBEsol, corrected for its size, and set against HSE06's band edges", "program": "VASP 6.6.1, with our DFT code for the band edges and the permittivity, and pydefect 0.10.1 for the correction", "known_error": "This sort of defect wasn't checked systematically, but donors' levels deeper than 0.1 eV were 0.4 eV from measured ones on average, and anion vacancies' 0.6 eV; formation energies were 0.5 eV off for Schottky and Frenkel pairs, nearly all in halides, and a like calculation of neutral oxygen vacancies was 0.8 eV off."}, "notes": ["Charges from +2 to 0 were calculated, in a supercell of 80 atoms whose images lie 10.2 Å apart. There, at one mean-value k-point, away from Γ, VASP relaxed six defect structures with PBEsol, and then, with r²SCAN, the best at each charge that the defect held. A relaxation stops, often at its first step in the second functional, once it is predicted to gain under 4 meV more in the first or 8 meV in the second, and that gain is counted. One that runs out of steps may have up to 50 meV left. The size correction (after Kumagai and Oba) uses a static permittivity of 8.1 to 10.8 by axis.", "Only its likeliest places were calculated, so a lower one may have been missed. Only the nearest neighbours are listed, so longer bonds may be left out. HSE06 often makes so wide a gap too narrow, by a few tenths of an eV or, in the widest, by over 2 eV, so levels may lie further from one edge or both than is given, and one just inside the true gap may be missed. The edges' error also passes into the formation energies of charged states, and of those with a shallow or localised carrier.", "The remaining notes are on the crystal's structure and ground state.", "The gap in r²SCAN is typically 20 to 30% too narrow, by our tests."], "caution": "Some of these results are doubtful; see the notes after them.", "values": {"host_band_gap_eV": 3.6, "stable_charges": [2, 1, 0], "further_charges_may_be_stable": true, "transition_levels": [{"charges": "+2/+1", "above_valence_band_eV": 3.41, "below_conduction_band_eV": 0.19, "kind": "shallow donor"}, {"charges": "+1/0", "above_valence_band_eV": 3.55, "below_conduction_band_eV": 0.05, "kind": "shallow donor"}], "formation_energy_with_fermi_level_at_valence_band_top_eV": {"+2": -5.15, "+1": -1.74, "0": 1.81}, "formation_energy_with_fermi_level_in_mid_gap_eV": -1.55, "growth_for_these_energies": {"favours_the_defect": "most", "chemical_potentials_from_elements_at_0_K_eV": {"Mg": -3.18}, "in_equilibrium_with": ["the phases into which the crystal would decompose, in its place", "elemental Sn", "solid SnO₂ from the Materials Project", "solid Mg₂SnO₄ from Alexandria"]}, "opposite_growth": {"chemical_potentials_from_elements_at_0_K_eV": {"Mg": -4.88}, "in_equilibrium_with": ["the phases into which the crystal would decompose, in its place", "O₂ gas at 1000 K and 1 bar", "solid SnO₂ from the Materials Project", "solid Mg₂SnO₄ from Alexandria"], "adds_to_formation_energy_eV": 1.7}}, "structure": {"cell": {"a": 3.941, "b": 10.319, "c": 10.214}, "sites": [["Mg", "4c", 0, 0.1877, 0.25], ["Sn", "8f", 0, 0.1356, 0.5666], ["O", "4c", 0, 0.7745, 0.25], ["O", "8f", 0, 0.0516, 0.1151], ["O", "8f", 0, 0.3059, 0.0642]], "relaxed_in": "r²SCAN", "starting_structure": "a calculated one from the Materials Project"}, "ground_state": {"method": "r²SCAN", "program": "our DFT code", "energy_above_hull_meV_per_atom": 57, "magnetic_order": "none"}, "notes_on_the_results": {"notes": ["Aligned by the mean electrostatic potential, HSE06's valence-band top lies 0.76 eV below r²SCAN's, and its conduction-band bottom 0.21 eV above r²SCAN's, whose gap is 2.62 eV with the supercell's settings. These values leave out spin–orbit coupling, which hardly changes the ground state's gap. Unless it is said below, a deep level stays put while those edges move, so its depth changes by that edge's shift.", "The level (+2/+1) is shallow: no deeper state of its electron was found by a search that began in PBEsol, and a hydrogen-like model with a calculated band mass of 0.3 free-electron masses binds it by roughly 0.19 eV. The level (+1/0) is shallow: no deeper state of its electron was found by a search that began in PBEsol, and a hydrogen-like model with a calculated band mass of 0.3 free-electron masses binds it by roughly 0.048 eV.", "At a charge of +2, it has 5 O at 2.09 to 2.13 Å.", "These energies put the crystal 57 meV per atom above its competing phases of other formulas, so it is taken as level with them, which narrows the chemical potentials' range or fixes them. From its element at 0 K, whatever else that would form, it costs 3.18 eV less.", "No run was made at a negative charge, since the search stops where PBEsol shows no level of the defect's own for more electrons, so such a state isn't ruled out.", "O₂ is taken as no richer than at 1000 K and 1 bar, and all else is at 0 K. With the Fermi level less than 2.58 eV above the valence-band top its energy is below zero, so it would form until it had pushed the Fermi level back. No growth is in equilibrium with so unstable a crystal. Its own atoms' chemical potentials are on average 0.06 eV higher than those that are used, and one element's may be many times that, which would shift the formation energies, but not the levels."]}, "run_times": {"this_property": ["Our DFT code, r²SCAN single point (16 atoms, 48 k-points): 13 s on 4 vCPUs (Intel Xeon Platinum 8488C).", "Our DFT code, HSE06 single point with band energies (16 atoms, 81 k-points, bands at 3 k-points): 86 s on 16 vCPUs (AMD EPYC).", "Our DFT code, r²SCAN single point with band energies (16 atoms, 96 k-points, bands at 4 k-points): 8 s on 4 vCPUs (Intel Xeon 6975P-C).", "Our DFT code, r²SCAN DFPT Γ-point phonons, permittivity and Born charges with their ground state (16 atoms, 80 k-points, further k-points of its own for the field's response): 88 s on 4 vCPUs (Intel Xeon 6975P-C).", "pydefect, finite-size charge corrections, 8 runs: 2 to 3 s each on 4 vCPUs (AMD EPYC), summing to 22 s.", "Its runs, timed or not, include those on the perfect crystal, and any on an element, but not those behind its hull of competing phases."]}}